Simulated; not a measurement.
{"formula": "Li2Cd2SbP", "space_group": "R3m", "property": "spin–orbit splittings at the band edges", "method": {"name": "r²SCAN with spin–orbit coupling", "program": "dft", "known_error": "In our tests on 11 semiconductors with no atom heavier than tellurium, r²SCAN's split-off energies were typically 5% under the measured ones (in Carrier and Wei, arXiv:cond-mat/0403409), while its gaps are usually too narrow, and its spin splittings have had only one test against measurement (Sakano et al., arXiv:1205.3005)."}, "notes": ["The bands, and so the gap, were made self-consistent with spin–orbit coupling, with no atom moved.", "The remaining notes are on the crystal's structure and ground state.", "With spin–orbit coupling a gap in r²SCAN is usually too narrow, so it needn't be nearer the real one than the gap without."], "caution": "The crystal's structure or ground state is in some doubt; see the notes after the results.", "structure": {"cell": {"a": 4.525, "c": 22.137}, "sites": [["Li", "3a", 0, 0, 0], ["Li", "3a", 0, 0, 0.488], ["Cd", "3a", 0, 0, 0.2368], ["Cd", "3a", 0, 0, 0.7484], ["Sb", "3a", 0, 0, 0.6185], ["P", "3a", 0, 0, 0.1179]], "relaxed_in": "r²SCAN", "starting_structure": "a calculated one, made by putting other elements into a structure from the Materials Project or the Crystallography Open Database and relaxing it with the learned potential PET-OMat"}, "values": {"r²SCAN_gap_without_the_coupling_eV": 0.15, "r²SCAN_gap_with_the_coupling_eV": 0.0}, "ground_state": {"method": "r²SCAN", "program": "dft", "energy_above_hull_meV_per_atom": 35, "magnetic_order": "none"}, "notes_on_the_results": {"notes": ["With the coupling any gap is under 0.05 eV in this functional, so there are no band edges to tell of.", "HSE06 with the coupling keeps a gap, of 0.17 eV.", "The remaining notes are on the crystal's structure and ground state.", "In r²SCAN, a gap as narrow as this crystal's is often half the real one, or less."]}, "run_times": {"this_property": ["r²SCAN+SOC single point with band energies (6 atoms, 108 k-points, with a search for the band edges over many further k-points): 17 s on 16 vCPUs (Intel Xeon)."]}}